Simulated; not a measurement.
{"formula": "Y3GaAl2", "space_group": "P-3m1", "property": "relaxed structure and formation energy", "method": {"name": "r²SCAN", "program": "dft", "known_error": "On alloys and other crystals with few anions or none in our tests, it missed measured formation enthalpies by 0.05 eV per atom and volumes by 1.5% on average. Its competing phases and elements may have used any of our builds. Put on one zero, their energies agreed within 0.13 meV per atom in nine of ten, but about one magnetic run in fifty ended in another state."}, "notes": ["A learned potential took the relaxation's first steps, and DFT finished it. No distortion of lower symmetry was looked for, except any that an order of spins or orbitals brings, so the crystal may be unstable against one.", "The hull is built from a list of measured and predicted phases of these elements, in the same method. Most of those were relaxed by a learned potential and then loosely by DFT, which in a few left the potential's cell as it was.", "In our tests the cohesive energies of 22 transition metals missed by 0.4 eV per atom on average, and a compound carries its elements' errors in proportion.", "The states at the Fermi level are averaged over about 0.1 eV.", "A label such as Y1 counts that element's sites, in the structure's order.", "The formation energy is relative to hcp Y (ferromagnetic in r²SCAN, unlike the real metal; the moments lower that metal by about 40 meV per Y atom), α-Ga and fcc Al.", "Our list of phases has no other structure of this formula, so none was compared."], "values": {"formation_energy_eV_per_atom": -0.501, "energy_above_hull_meV_per_atom": 76, "cohesive_energy_eV_per_atom": 4.23, "band_gap_eV": 0.0, "states_at_fermi_level_per_eV_per_atom": 0.33, "unenhanced_sommerfeld_coefficient_mJ_per_K2_per_mol_of_atoms": 0.78, "density_g_per_cm3": 4.67, "volume_Å3_per_atom": 23.11, "magnetic_order": "none", "dimensions_of_bonding": 3, "is_polar": false, "nearest_neighbours_Å": {"Y–Al": 3.09, "Y–Ga": 3.09}, "neighbours": {"Y1": "6 Al at 3.09 Å, 2 Ga at 3.11 Å and 6 Y at 3.62 Å", "Y2": "3 Ga at 3.09 Å, 5 Al (1 at 3.11, 1 at 3.12 and 3 at 3.15 Å) and 6 Y (3 at 3.53 and 3 at 3.62 Å)", "Ga": "8 Y (6 at 3.09 and 2 at 3.11 Å) [cube]", "Al": "8 Y at 3.09 to 3.15 Å"}, "shortest_distances_of_other_pairs_Å": {"Al–Al": 3.52, "Ga–Al": 3.62}, "lowest_mixture_of_other_formulas": [{"formula": "Y3Ga2", "space_group": "I4/mcm", "share_of_atoms": 0.417, "formation_energy_eV_per_atom": -0.653, "structure_is_from": "the Materials Project"}, {"formula": "YAl", "space_group": "Pbcm", "share_of_atoms": 0.333, "formation_energy_eV_per_atom": -0.479, "structure_is_by_analogy": true}, {"formula": "YAl2", "space_group": "Fd-3m", "share_of_atoms": 0.25, "formation_energy_eV_per_atom": -0.581, "structure_is_from": "the Materials Project"}], "energy_above_that_mixture_meV_per_atom": 76}, "structure": {"cell": {"a": 5.073, "c": 6.222}, "sites": [["Y", "1a", 0, 0, 0], ["Y", "2d", "1/3", "2/3", 0.3422], ["Ga", "1b", 0, 0, 0.5], ["Al", "2d", "1/3", "2/3", 0.843]], "relaxed_in": "r²SCAN", "before_relaxation": {"source": "a calculated one from the Alexandria database", "space_group": "P-3m1", "cell": {"a": 5.081, "c": 6.254}, "sites": [["Y", "1a", 0, 0, 0], ["Y", "2d", "1/3", "2/3", 0.3404], ["Ga", "1b", 0, 0, 0.5], ["Al", "2d", "1/3", "2/3", 0.8413]]}}, "notes_on_the_results": {"notes": ["No lower state came from starting with parallel spins."]}, "run_times": {"relaxation_and_ground_state": ["The learned potential PET-MAD, first guess at the structure, which DFT may not use (6 atoms): 10 s on 4 vCPUs (Intel Xeon).", "r²SCAN single point, 5 runs (6 atoms): from 7 s (288 k-points, light settings) to 10 s (288 k-points, spin-polarised, light settings) on 4 vCPUs (AMD EPYC), summing to 42 s.", "r²SCAN relaxation (6 atoms, 288 k-points, 4 steps): 8 s on 4 vCPUs (AMD EPYC).", "r²SCAN single point with band energies (6 atoms, 448 k-points, bands at 195 k-points): 12 s on 4 vCPUs (AMD EPYC).", "Together these used 4.8 vCPU-minutes."]}}